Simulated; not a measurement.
{"material": "amorphous Ge₃₁S₃₈Te₃₁", "family": "selector and phase-change alloys", "design": {"base": "Te", "second": "Ge", "second_percent": 31, "third": "S", "third_percent": 38, "fourth": null, "fourth_percent": 0}, "nominal_atomic_percent": {"Ge": 31.0, "S": 38.0, "Te": 31.0}, "method": "A learned potential (a NEP) cooled 6 melts of about 100 atoms (starting temperature 1200 K) at 0.7 K/ps, under 0.3 GPa, and another, PET-MAD, annealed them. r²SCAN+rVV10 then relaxed each glass's atoms and volume at 0 K. The melts were cooled under a load, which was chosen to bring six trial glasses near their measured densities. So fast a quench leaves more disorder than a real glass has, and the composition may really crystallise or unmix. The cells were relaxed in r²SCAN+rVV10 at one k-point, without spin, first by VASP and then more tightly by our DFT code, which moved a cell's atoms by up to 0.11 Å. The density, the neighbours, the spectrum and HSE06's levels are our DFT code's, of the cells as it left them. The moduli, the formation energy and any dielectric constant are VASP's, of the cells as VASP had left them. A cell counts as relaxed if no force is over 0.15 eV/Å. A learned potential proposes how the ions follow a strain or a field, and directions in which it slides are pinned. That can leave one cell's modulus a fifth too high. The moduli are Voigt's averages, an upper bound. Neighbours are counted within 0.4 Å of the sum of their covalent radii but not across four-membered rings, and their means are over the atoms. The mean bond length averages each kind of bond's median. The formation energy is from the elements' crystals and molecules, whose runs had their own cutoff and k-meshes, with no correction. The electrons' responses are plain r²SCAN's. The spectrum is our DFT code's, of independent electrons on a 2×2×2 mesh, with the empty bands raised by HSE06's shift. Tauc's line is fitted where α is 100,000 to 400,000 per cm. The index is at 1550 nm, from that spectrum alone. The index leaves out the defects' absorption, below the Tauc gap or under 0.25 eV in r²SCAN. From that cut up to the foot of the range of Tauc's fit, or to 0.2 eV above the cut if that is higher, ε₂ is capped by a curve of Tauc's form, (1 − cut/E)², which is scaled to meet the spectrum there, so that ε₂ falls to zero with no step. That shape is a choice. The index's standard error holds the cut and the cap still. A nearly gapless cell's index can be a fifth from the others'. The gap between a cell's HSE06 levels is left out where its gap at Γ in r²SCAN+rVV10 is under 0.25 eV, as such a cell may have a lower state with spin. In plain r²SCAN the mean gap of the cells whose HSE06 gaps are given is 0.78 eV at Γ, but 0.68 eV on the spectrum's mesh, so a gap at Γ can overstate a cell's band gap.", "check_against_measurements": {"summary": "Against measurements on chalcogenide films and glasses, this method's mean error, and its root-mean-square error in a change, were: density 3% low and 4% (32 cases, and 1 with no value); Young's modulus 14% low and 20% (32 cases); index 7% high and 11% (18 cases); dielectric constant κ 4% high and 24% (8 cases, and 2 with no value); Tauc gap 22% low and 29% (27 cases). Over amorphous materials of all sorts, they were 1% high and 2% for 50 bond lengths, and 1% high and 13% for 53 coordination numbers. Between like materials the Tauc gap did no better than predicting no change. There were too few cases to judge dielectric constant κ. No formation energy or thermal conductivity was compared. The check didn't have the cap on the spectrum, or our DFT code's relaxation, spectra and levels, so the errors with those are untested.", "properties": {"density": {"bar": "met", "least_change_taken_as_resolved": "10%"}, "Young's modulus": {"bar": "missed, with an error in a change of 20%, against a bar of 13% and 44% for predicting no change", "least_change_taken_as_resolved": "22%"}, "refractive index": {"bar": "missed, with an error in a change of 11%, against a bar of 3.5% and 22% for predicting no change", "least_change_taken_as_resolved": "13%"}, "mean bond length": {"bar": "missed, with an error in a change of 2.7% among films, against a bar of 2% and 22% for predicting no change", "least_change_taken_as_resolved": "4%"}, "mean coordination number": {"bar": "missed, with an error in a change of 13% (15% among films), against a bar of 10% and 69% for predicting no change", "least_change_taken_as_resolved": "17%"}}, "failed": {"Tauc gap, between like materials": "an error in a change of 29%, against a bar of 9% and 24% for predicting no change"}}, "density_g_per_cm3": {"mean": 4.099, "standard_error": 0.038, "cells": 6}, "youngs_modulus_gpa": null, "refractive_index": {"mean": 2.913, "standard_error": 0.027, "cells": 6}, "static_dielectric_constant": {"mean": 13.906, "standard_error": 1.203, "cells": 3}, "tauc_gap_ev": {"mean": 0.985, "standard_error": 0.029, "cells": 6}, "mean_coordination": {"mean": 2.61, "standard_error": 0.009, "cells": 6}, "mean_bond_length_angstrom": {"mean": 2.41, "standard_error": 0.002, "cells": 6}, "formation_energy_ev_per_atom": {"mean": -0.133, "standard_error": 0.002, "cells": 6}, "reuss_lower_bound_on_youngs_modulus_gpa": null, "neighbours": {"Ge": {"Ge": {"number": 0.108, "median_distance_angstrom": 2.511}, "S": {"number": 2.484, "median_distance_angstrom": 2.243}, "Te": {"number": 1.231, "median_distance_angstrom": 2.615}}, "S": {"Ge": {"number": 2.026, "median_distance_angstrom": 2.243}}, "Te": {"Ge": {"number": 1.231, "median_distance_angstrom": 2.615}, "Te": {"number": 0.86, "median_distance_angstrom": 2.776}}}, "spectrum": {"note": "Near and below the gap it includes the defect states that so fast a quench leaves. There one cell's transition can dominate, and so coarse a mesh can exaggerate it. Points that those lowest transitions dominate are left out.", "photon_energy_ev": [1.0, 1.5, 2.0, 2.5, 3.0, 3.5, 4.0], "epsilon_2": [0.272, 1.692, 4.238, 5.929, 6.825, 7.063, 7.232]}, "each_cells_hse06_gap_between_levels_at_gamma_ev": [1.17, null, 1.202, 1.206, 1.255, 1.035], "hse06_shift_of_the_spectrum_ev": 0.424, "each_cells_refractive_index": [2.887, 2.991, 2.946, 2.972, 2.834, 2.845], "notes_on_the_results": {"why_null": "Values of youngs_modulus_gpa and reuss_lower_bound_on_youngs_modulus_gpa that aren't known to be sound are left out.", "remarks": ["Cell 2 gave no response to a field. As VASP had left it, its gap in r²SCAN is under 0.25 eV, which is too narrow for a finite field.", "HSE06's highest filled and lowest empty levels at Γ may be a defect's.", "HSE06's shift is how much further apart it puts the six levels on each side of the gap, on average, than r²SCAN does.", "Tauc's line is fitted to the cells' mean r²SCAN spectrum of independent electrons, raised by HSE06's shift, where α is 100,000 to 400,000 cm⁻¹.", "The cells that have a spectrum have a mean density of 4.099 g/cm³.", "The index depends on the place and the shape of its cut. With a linear ramp from 0.2 eV below the cut to 0.2 eV above it, in place of the cap, it would be 2.925."]}, "run_times": ["melt and quench on a learned NEP in LAMMPS, and an anneal on PET-MAD-S 1.6, 6 runs (100 atoms): 685 to 1,074 s each on 4 vCPUs (AMD EPYC, Intel Xeon).", "r²SCAN+rVV10 relaxation in our DFT code, 6 runs (100 atoms): 64 to 155 s each on 8 vCPUs (AMD EPYC, Intel Xeon).", "r²SCAN optical spectrum and HSE06 levels in our DFT code, 6 runs (100 atoms): 87 to 153 s each on 16 vCPUs (AMD EPYC, Intel Xeon)."]}